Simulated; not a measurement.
{"formula": "Ba5Bi2OS", "space_group": "P4/mmm", "property": "electric field gradients and quadrupole couplings", "method": {"name": "r²SCAN+rVV10", "program": "dft", "known_error": "In our tests on 74 crystals, 83 quadrupole couplings of various elements lay typically 10% from the measured ones, and within 25% four times in five, though small ones can be far off."}, "notes": ["The gradients are for atoms at rest. Vzz is the tensor's principal value of largest size. A coupling is the size of eQVzz/h, for the isotope's tabulated quadrupole moment Q (Stone, IAEA, INDC(NDS)-0833, 2021, and for Bi arXiv:2503.19488). A site's number counts its element's sites in the structure's order. The gradients are calculated with harder PAW data than usual, which can change the gradients at elements other than Bi by about a tenth.", "Spin–orbit coupling is left out, which can move the gradients at and beside Bi. In our tests it moved some heavy elements' by next to nothing, and Bi's in Bi₂Se₃ by over half.", "The remaining notes are on the crystal's structure and ground state.", "The ground state's two gaps alone don't show whether spin–orbit coupling has inverted the bands.", "Without spin–orbit coupling, the gap in r²SCAN+rVV10 of a compound of Pb, Bi or Po can be far wider than the real one, as it is in PbTe and Bi₂Te₃.", "With spin–orbit coupling a gap in r²SCAN+rVV10 is usually too narrow, unless the bands are inverted, so it needn't be nearer the real one than the gap without."], "values": {"sites": {"Ba1": {"Vzz_1e21_V_per_m2": -9.36, "asymmetry": 0.0, "isotope": "137Ba", "quadrupole_coupling_size_MHz": 53.4, "highest_NQR_line_MHz": 26.7}, "Ba2": {"Vzz_1e21_V_per_m2": -22.9, "asymmetry": 0.44, "isotope": "137Ba", "quadrupole_coupling_size_MHz": 131, "highest_NQR_line_MHz": 67.4}, "Ba3": {"Vzz_1e21_V_per_m2": -2.06, "asymmetry": 0.0, "isotope": "137Ba", "quadrupole_coupling_size_MHz": 11.7, "highest_NQR_line_MHz": 5.86}, "Bi": {"Vzz_1e21_V_per_m2": 0.182, "asymmetry": 0.0, "Vzz_axis": "along c (towards a neighbouring Ba)", "isotope": "209Bi", "quadrupole_coupling_size_MHz": 1.86, "highest_NQR_line_MHz": 0.31}, "O": {"Vzz_1e21_V_per_m2": 5.55, "asymmetry": 0.0, "isotope": "17O", "quadrupole_coupling_size_MHz": 3.43, "highest_NQR_line_MHz": 1.03}, "S": {"Vzz_1e21_V_per_m2": -5.63, "asymmetry": 0.0, "isotope": "33S", "quadrupole_coupling_size_MHz": 9.45, "highest_NQR_line_MHz": 4.72}}}, "structure": {"cell": {"a": 5.168, "c": 12.419}, "sites": [["Ba", "1a", 0, 0, 0], ["Ba", "2e", 0, 0.5, 0.5], ["Ba", "2h", 0.5, 0.5, 0.2436], ["Bi", "2g", 0, 0, 0.2889], ["O", "1d", 0.5, 0.5, 0.5], ["S", "1c", 0.5, 0.5, 0]], "relaxed_in": "r²SCAN+rVV10", "starting_structure": "a calculated one from the Alexandria database"}, "ground_state": {"method": "r²SCAN+rVV10", "program": "dft", "energy_above_hull_meV_per_atom": 73, "magnetic_order": "none"}, "notes_on_the_results": {"notes": ["By Löwdin's projections, Bi's p orbital along the axis of Vzz holds 1.32 electrons, and the two across it 1.32 each on average. These counts move charge from anions to cations, so they compare only between sites with like neighbours, and to about 0.03 electron. In our tests an imbalance of under 0.2 electron followed the gradient poorly."]}, "run_times": {"this_property": ["r²SCAN+rVV10 single point with electric field gradients (9 atoms, 147 k-points, 800 eV cutoff): 62 s on 4 vCPUs (AMD EPYC).", "r²SCAN+rVV10 single point (9 atoms, 147 k-points): 22 s on 4 vCPUs (AMD EPYC).", "Together these used 5.6 vCPU-minutes."]}}